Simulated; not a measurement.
{"formula": "Nb3Fe8Ni", "space_group": "R3m", "property": "plasma frequency and Fermi velocity", "method": {"name": "r²SCAN", "program": "The DFT code and BoltzTraP2 26.3.1", "known_error": "In our tests on 28 metals, its plasma frequencies missed the measured ones by 13% in the median and were mostly too high, most of all in the magnets Fe and FeSn, at 1.7 and 2.6 times the measured."}, "notes": ["BoltzTraP2 interpolated the bands from 1030 irreducible k-points. The sums over the Fermi surface are at 300 K, without spin–orbit coupling. The plasma frequency is Drude's, unscreened. All electrons are taken to have one mean free path λ, which isn't calculated. Correlations that make electrons heavier are left out.", "These are the figures of the magnetic order that is given, and can change much with that order.", "The remaining notes are on the crystal's structure and ground state.", "r²SCAN puts the magnetic metals Cr, Fe and Co too low in energy beside many of their compounds, so one that has been made can seem unstable, most of all where that element is among its competing phases.", "r²SCAN can give a metal moments that are too large, or that the real one lacks, and can choose the wrong order."], "structure": {"cell": {"a": 4.799, "c": 23.591}, "sites": [["Nb", "3a", 0, 0, 0], ["Nb", "3a", 0, 0, 0.1273], ["Nb", "3a", 0, 0, 0.509], ["Fe", "3a", 0, 0, 0.3156], ["Fe", "3a", 0, 0, 0.815], ["Fe", "9b", 0.1661, 0.8339, 0.3979], ["Fe", "9b", 0.1671, 0.8329, 0.8998], ["Ni", "3a", 0, 0, 0.6285]], "relaxed_in": "r²SCAN", "starting_structure": "a calculated one from the Alexandria database"}, "values": {"plasma_frequency_eV": 2.42, "rms_fermi_velocity_1e5_m_per_s": 1.71, "resistivity_times_mean_free_path_1e-16_ohm_m2": 16.3, "lowest_plasma_frequency_eV": 2.13, "highest_plasma_frequency_eV": 2.55, "resistivity_times_mean_free_path_along_best_axis_1e-16_ohm_m2": 14.7, "resistivity_times_mean_free_path_along_worst_axis_1e-16_ohm_m2": 20.6, "spin_polarisation_of_current_percent": 25}, "ground_state": {"method": "r²SCAN", "program": "dft", "energy_above_hull_meV_per_atom": 75, "magnetic_order": "ferrimagnetic"}, "notes_on_the_results": {"notes": ["The plasma frequency is 2.55 eV in the ab plane and 2.13 along c, with a root mean square of 2.42.", "The resistivity times λ is 14.7 × 10⁻¹⁶ Ω m² in the ab plane and 20.6 along c, with a harmonic mean of 16.3.", "The mean plasma frequency is 1.91 eV for the majority spin and 1.48 eV for the minority spin, which add in squares. In these sums the two spins have 0.51 and 0.49 states per eV and atom, with root-mean-square velocities of 1.90 and 1.49 × 10⁵ m/s. With one relaxation time, the current's spin polarisation is 25%, in favour of the majority spin."]}, "run_times": {"this_property": ["r²SCAN single point with band energies, 10 runs (12 atoms, 784 k-points, spin-polarised): from 37 s (bands at 58 k-points) to 87 s (bands at 320 k-points) on 16 vCPUs (AMD EPYC), summing to 11 min.", "BoltzTraP2, band interpolation and Boltzmann transport, 4 runs (12 atoms): from 6 s (21 bands, 58 irreducible k-points) to 13 s (20 bands, 1,030 irreducible k-points) on 4 vCPUs (AMD EPYC), summing to 33 s.", "Together these used 2.9 vCPU-hours."]}}